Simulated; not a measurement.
{"formula": "Ir2PtZn8", "space_group": "Cmmm", "property": "orbital make-up of the electronic states", "method": {"name": "r²SCAN, with Löwdin's projections of the states", "program": "our DFT code", "known_error": "In our tests on 61 crystals, our DFT code and VASP agreed within 0.05 eV on a centre and 1 point on a share nine times in ten, but another choice of orbitals often changes a share by 10 to 60% of itself, and typically moves a centre by 0.1 eV, or by 0.3 for an early metal's d and 0.7 for a metal's p."}, "notes": ["Our DFT code projects the states on free atoms' orbitals, made orthogonal by Löwdin's method, and our own script averages over energy, so counts and shares are approximate.", "A shell's centre is the mean energy of the middle 80% of its filled states, over all its element's atoms, and its marks are the means around their 10% and 90% points. Its count includes its share of the bonds, so a formally empty shell has one too.", "In our tests against measurement (in arXiv:1505.05245 and arXiv:2007.11150), r²SCAN put the d states of Zn and Cd 1.6 to 3.2 eV too high.", "Energies are from the Fermi level, and states are counted down to −12 eV, or −17 for Zn 3d. A shell may have gaps between its marks, so its centre is a mean and needn't be a level. Weight in a distant band can pull a mark far out, and the centre too.", "Densities of states are of both spins, and are converged to about 5%, except beside narrow peaks and in dips. Those at the Fermi level are averaged over about 0.1 eV, so beside a steep edge they take in its tail.", "These states are calculated without spin–orbit coupling, which would split Ir 5d and Pt 5d."], "caution": "Some of these results are doubtful; see the notes after them.", "structure": {"cell": {"a": 7.775, "b": 10.149, "c": 4.149}, "sites": [["Ir", "4i", 0, 0.1248, 0], ["Pt", "2c", 0.5, 0, 0.5], ["Zn", "4h", 0.1683, 0, 0.5], ["Zn", "4j", 0, 0.2531, 0.5], ["Zn", "8p", 0.1664, 0.3644, 0]], "relaxed_in": "r²SCAN", "starting_structure": "a calculated one from the Alexandria database"}, "values": {"filled_shells": {"Ir 5d": {"electrons_per_atom": 8.6, "centre_eV": -2.87, "lower_mark_eV": -5.8, "upper_mark_eV": -1.0}, "Pt 5d": {"electrons_per_atom": 9.4, "centre_eV": -3.57, "lower_mark_eV": -6.1, "upper_mark_eV": -2.1}, "Zn 3d": {"electrons_per_atom": 10.0, "centre_eV": -7.48, "lower_mark_eV": -8.1, "upper_mark_eV": -6.8}}, "states_at_the_fermi_level_per_eV_per_atom": 0.39, "mean_states_per_eV_per_atom_in_ranges_from_the_fermi_level": {"−1.5 to 0 eV": 0.41, "−0.3 to 0 eV": 0.41, "0 to 0.3 eV": 0.34, "0 to 1.5 eV": 0.31}, "shares_at_the_fermi_level_percent": {"Ir 5d": 34, "Pt 5d": 4, "Zn 3d": 2, "the rest": 60}, "states_at_the_fermi_level_per_eV_per_atom_of_its_element": {"Ir 5d": 0.73, "Pt 5d": 0.19, "Zn 3d": 0.01}}, "ground_state": {"method": "r²SCAN", "program": "our DFT code", "energy_above_hull_meV_per_atom": 81, "magnetic_order": "none"}, "notes_on_the_results": {"notes": ["Within 1.5 eV of the Fermi level the density of states, per eV and atom and averaged over about 0.1 eV, is highest (0.57) at −1.15 eV. Within 1.5 eV of the Fermi level it is lowest (0.26) at +0.75 eV.", "The rest of the states lies in shells that aren't named, such as most elements' outer s, or in no orbital, as between the atoms. At the Fermi level it is so large that the named shells are a poor description. Most metals' empty p shells aren't projected on, so their neighbours' counts and shares take in part of that weight."]}, "run_times": {"this_property": ["Our DFT code, r²SCAN single point with density of states (11 atoms, 324 k-points, 1,936-point k-mesh for the density of states): 26 s on 16 vCPUs (AMD EPYC)."]}}